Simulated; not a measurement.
{"kind": "a ferroelectric domain wall in a random alloy", "material": "Hf₀.₅₀₀Zr₀.₅₀₀O₂", "phase": "the polar orthorhombic phase (Pca2₁), with its long axis a, its polar and spacer layers of oxygen stacked along b, and its polar axis c. Its non-polar parent is taken as the cubic fluorite", "condition": "on its own relaxed lattice", "wall": "180° wall on (010), with the tetragonal pattern reversed and the polar layers in register, which is locally Pbca", "domains": "B is A under the operation (a,b,−c) about a cation's site of the cubic fluorite. The tetragonal pattern is the oxygen columns' alternating shift along a.", "route": "As the wall moves, the threefold oxygens pass through the cations' plane, into the next tetrahedron along c. A layer that is half switched shears towards the monoclinic phase, and isn't counted as a form of this wall.", "method": "Plane-wave PAW DFT at 0 K, with no applied field and no zero-point energy, in the DFT code, whose builds are named with the runs below. The main method is r²SCAN+rVV10, on whose forces the structures were relaxed. The periodic cell has 168 sites and two walls, and is 35 Å long. It holds one random arrangement (number 2), with the guests spread evenly over the planes, and its lattice is the single domain's, relaxed in the host's shape. The wall's energy is the mean of four walls, from two cells in which the domains have changed places, so that the alloy's local preference for either domain cancels. One wall was then put at four places, 5.0 Å apart, which climbing elastic bands join. The learned potential PET-MAD proposed starts and steps. It relaxed 6 shaken copies of each single domain, 11 of each place of the wall and several starting paths for each band, and DFT tried the lowest. A copy of a single domain in which a row had reversed wasn't counted, though in a rich alloy one can be lower. The values in r²SCAN, PBEsol, LDA and HSE06 are single points on the main method's structures, stretched as each one's lattice of the pure host is, which tend to agree better than separate relaxations would. In a rich alloy the pure host's stretch leaves the other methods under stress. The DFT code's energies are on a shifted 2×2×1 k-mesh, at a cutoff of 540 eV (510 in HSE06). Its search for lower electronic states was on for each of those points, which were closed shells, without spin.", "numerical_checks": "One arrangement in a small cell is only a sample. Along one series of AlScN the wall's energy strayed from a smooth trend by up to about 20%. Barriers hold only for the cell that is named, since in AlN eight lone defects' effects on one changed by 100% of their mean size, on average, in a cell of twice the area.", "series": ["The 180° wall on (010), with the tetragonal pattern reversed and the polar layers in register, which is locally Pbca, moving so that the threefold oxygens pass through the cations' plane, into the next tetrahedron along c, in HfO₂ alloyed with Zr, in arrangement 2, changing the share of its Hf that is replaced", "The 180° wall on (010), with the tetragonal pattern reversed and the polar layers in register, which is locally Pbca, moving so that the threefold oxygens pass through the cations' plane, into the next tetrahedron along c, in HfO₂ with about 50% of its Hf replaced, in arrangement 2, changing the guests"], "lab_check": "No measured wall energy, barrier or binding energy was found for HfO₂ or ZrO₂, so these values are unchecked. Of the first twelve 180° walls calculated in Hf₀.₅Zr₀.₅O₂, the main method's lowest is the one that is locally Pbca, which is the one that has been imaged (PMC8814215). That is a weak test, since earlier calculations agree. A preprint's line scans find more La at two of HfO₂'s walls than in the domains (arXiv:2603.15041), and our mark, set beforehand, was that La paired with a vacancy binds by over 0.05 eV at more than half of the walls. It does so at four of the six that were calculated, one of them by only 0.07 eV, and the other two give no binding, since the vacancy hops. That too is weak, as it tests only a sign, and our rule for telling a hop was settled after those runs.", "wall_energy_mJ_per_m2": {"r²SCAN+rVV10": -30, "r²SCAN": -19, "PBEsol": -23, "LDA": -31, "HSE06": -11}, "mean_barrier_of_the_three_steps_in_both_directions_mJ_per_m2": {"r²SCAN+rVV10": 223, "r²SCAN": 231, "PBEsol": 222, "LDA": 236, "HSE06": 258}, "agreement": "The methods agree on the sign of the wall's energy, and span 65% of the largest value. The methods agree on the sign of the mean barrier to one step of the wall, and span 14% of the largest value.", "frame": "The wall lies in the xy plane, with the domain A above it and B below, and a step moves it upwards, so that B grows. From the non-polar parent, A's cations are shifted against its anions towards +x, and B's towards −x, and at a 90° wall both towards +z as well. A row is a line of atoms along x.", "steps": [{"band": 1, "cations_beside_the_oxygens_that_move": {"Zr": 4, "Hf": 4}, "barrier_upwards_and_downwards_eV": {"r²SCAN+rVV10": [0.74, 0.736], "r²SCAN": [0.771, 0.767], "PBEsol": [0.734, 0.73], "LDA": [0.766, 0.763], "HSE06": [0.861, 0.856]}}, {"band": 2, "cations_beside_the_oxygens_that_move": {"Hf": 4, "Zr": 4}, "barrier_upwards_and_downwards_eV": {"r²SCAN+rVV10": [0.742, 0.74], "r²SCAN": [0.773, 0.772], "PBEsol": [0.736, 0.734], "LDA": [0.768, 0.767], "HSE06": [0.861, 0.861]}}, {"band": 3, "cations_beside_the_oxygens_that_move": {"Zr": 4, "Hf": 4}, "barrier_upwards_and_downwards_eV": {"r²SCAN+rVV10": [0.746, 0.743], "r²SCAN": [0.776, 0.774], "PBEsol": [0.738, 0.736], "LDA": [0.774, 0.77], "HSE06": [0.862, 0.862]}}], "in_r²SCAN+rVV10": {"lattice_Å": {"a": 5.25, "b": 5.04, "c": 5.063}, "shift_between_the_domains_as_a_share_of_the_pure_host's": 1.01, "wall's_area_in_the_cell_Å2": 53.2, "pure_host's_wall_energy_mJ_per_m2": -39, "bonds_and_charges": {"about": "An ion's neighbours are the counter-ions within 1.27 times the mean of its three shortest bonds.", "in_a_single_domain": {"O": {"least_and_most_Bader_charge": [-1.37, -1.34]}, "Zr": {"ions_by_number_of_neighbours": {"7": 28}, "shortest_mean_longest_bond_Å": [2.03, 2.158, 2.258], "least_and_most_Bader_charge": [2.69, 2.69]}, "Hf": {"ions_by_number_of_neighbours": {"7": 28}, "shortest_mean_longest_bond_Å": [2.024, 2.145, 2.242], "least_and_most_Bader_charge": [2.73, 2.73]}}, "within_2.9_Å_of_the_walls": {"O": {"least_and_most_Bader_charge": [-1.37, -1.34]}, "Zr": {"ions_by_number_of_neighbours": {"7": 9}, "shortest_mean_longest_bond_Å": [2.032, 2.157, 2.235], "least_and_most_Bader_charge": [2.69, 2.69]}, "Hf": {"ions_by_number_of_neighbours": {"7": 7}, "shortest_mean_longest_bond_Å": [2.03, 2.143, 2.215], "least_and_most_Bader_charge": [2.73, 2.73]}}}, "about_the_shift_between_the_domains": "It's the oxygens' travel on this route, which grows as the polar distortion weakens."}, "gap_on_the_k-mesh,_which_misses_Γ,_in_a_single_domain_and_with_the_walls_eV": {"r²SCAN+rVV10": [4.75, 4.68], "HSE06": [5.86, 5.78]}, "structure_in_r²SCAN+rVV10": {"about": "The atoms within 2.9 Å of the plane where the domains were joined, in Å.", "cell": [[5.063, 5.25, 0.0], [-5.063, 5.25, 0.0], [0.001, 0.002, 35.211]], "atoms": ["O -0.626 1.940 -2.121", "O -3.178 5.910 -2.125", "O -0.620 4.570 -2.884", "O -0.620 7.191 -2.137", "O -3.164 0.651 -2.131", "O -5.685 4.568 -2.890", "Hf 0.015 0.177 -1.155", "Zr 2.549 2.451 -1.167", "Hf 0.026 5.427 -1.161", "Zr -2.517 2.442 -1.166", "O 1.269 1.376 0.214", "O -1.250 6.501 0.204", "O 1.248 3.884 -0.227", "O 3.779 4.008 -0.224", "O 1.281 6.608 0.219", "O -1.249 1.250 0.234", "O -3.818 3.881 -0.238", "O -1.271 3.994 -0.226", "Hf -0.023 2.805 1.152", "Zr -2.545 5.075 1.155", "Zr -0.022 8.051 1.159", "Hf 2.508 5.071 1.155", "O 0.628 1.960 2.881", "O -1.910 5.939 2.886", "O 0.627 4.586 2.106", "O 3.151 3.305 2.126", "O 0.628 7.216 2.893", "O -1.932 0.676 2.888", "O -4.433 4.584 2.113", "O -1.891 3.295 2.127"]}, "run_times": ["r²SCAN+rVV10 relaxation of the unit cell, with starts or steps proposed by the learned potential PET-MAD, and its Berry phases (12 atoms): 73 s on 8 vCPUs (AMD EPYC).", "r²SCAN+rVV10 relaxations and elastic bands of a clean wall in the DFT code, with starts or steps proposed by the learned potential PET-MAD (84 atoms): 2,595 s on 8 vCPUs (AMD EPYC).", "r²SCAN+rVV10 single points, with a search for lower electronic states (84 atoms): 558 s on 8 vCPUs (AMD EPYC).", "r²SCAN+rVV10 relaxations of the alloy's two single domains, in the DFT code, with starts or steps proposed by the learned potential PET-MAD (168 atoms): 234 s on 16 vCPUs (AMD EPYC).", "r²SCAN+rVV10 relaxations of the alloy with the wall at one place, in the DFT code, with starts or steps proposed by the learned potential PET-MAD, 5 runs (168 atoms): 199 to 263 s each on 16 vCPUs (AMD EPYC).", "r²SCAN+rVV10 elastic bands of one step of the wall, in the DFT code, with starts or steps proposed by the learned potential PET-MAD, 3 runs (168 atoms): 773 to 1,012 s each on 16 vCPUs (AMD EPYC, Intel Xeon).", "r²SCAN+rVV10 single points, with a search for lower electronic states (168 atoms): 3,558 s on 16 vCPUs (Intel Xeon).", "r²SCAN relaxation of the unit cell, with starts or steps proposed by the learned potential PET-MAD, and its Berry phases (12 atoms): 61 s on 8 vCPUs (AMD EPYC).", "r²SCAN single points, with a search for lower electronic states (168 atoms): 1,092 s on 16 vCPUs (AMD EPYC).", "PBEsol relaxation of the unit cell, with starts or steps proposed by the learned potential PET-MAD, and its Berry phases (12 atoms): 63 s on 8 vCPUs (AMD EPYC).", "PBEsol single points, with a search for lower electronic states (168 atoms): 1,038 s on 16 vCPUs (Intel Xeon).", "LDA relaxation of the unit cell, with starts or steps proposed by the learned potential PET-MAD, and its Berry phases (12 atoms): 55 s on 8 vCPUs (AMD EPYC).", "LDA single points, with a search for lower electronic states (168 atoms): 555 s on 16 vCPUs (Intel Xeon).", "HSE06 relaxation of the unit cell, with starts or steps proposed by the learned potential PET-MAD (12 atoms): 63 s on 8 vCPUs (AMD EPYC).", "HSE06 single points, with a search for lower electronic states (168 atoms): 16,018 s on 16 vCPUs (Intel Xeon)."]}